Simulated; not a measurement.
{"formula": "Ca5Zn3", "space_group": "I4/mcm", "property": "phonon-limited electrical resistivity", "method": {"name": "An attempt at harmonic phonons and their coupling to the electrons by linear response in r²SCAN, without spin–orbit coupling", "program": "dft", "known_error": "In our tests, several metals that have been made had an imaginary phonon in PBEsol, and of the 48 that didn't, three had one in r²SCAN."}, "notes": ["The run wasn't on the structure given, but on the one to which it relaxes again in r²SCAN without moments."], "caution": "The crystal's structure or ground state is in some doubt; see the notes after the results.", "values": {"resistivity_300K_microohm_cm": null}, "structure": {"cell": {"a": 7.784, "c": 15.521}, "sites": [["Ca", "4c", 0, 0, 0], ["Ca", "16l", 0.1735, 0.6735, 0.1471], ["Zn", "4a", 0, 0, 0.25], ["Zn", "8h", 0.3868, 0.8868, 0]], "relaxed_in": "r²SCAN", "starting_structure": "a calculated one from the Materials Project"}, "ground_state": {"method": "r²SCAN", "program": "dft", "energy_above_hull_meV_per_atom": 0, "magnetic_order": "ferromagnetic"}, "notes_on_the_results": {"notes": ["No value is given. The ground state has moments, which a run in PBEsol didn't keep, and this calculation is of the crystal without them.", "In r²SCAN it has an imaginary harmonic phonon, of 4.1i meV at q = (0, 0, 1) in the reciprocal axes of the cell that is given. The crystal may distort, or be held by its atoms' own motion, or the functional may be wrong. A mode this small can also come from too few k-points. In that phonon, Ca has 71% of the atoms' mean square displacement and Zn 29%. That displacement is 71% along c and 29% in the plane of a and b. Of the mean square motion between Ca and its nearest neighbours (Zn), 2% is along the bonds and the rest across them.", "The remaining notes are on the crystal's structure and ground state.", "DFT often gives a metal weak moments that the real one lacks, so this one's may not be real."]}, "run_times": {"this_property": ["r²SCAN single point, 2 runs (16 atoms): 13 s (3×3×3 k-mesh) and 20 s (200 k-points) on 4 vCPUs (Intel Xeon).", "r²SCAN relaxation (16 atoms, 75 k-points, 5 steps): 22 s on 16 vCPUs (Intel Xeon).", "r²SCAN DFPT electron–phonon coupling with its ground state, Boltzmann resistivity and Eliashberg equations, stopped early after an imaginary phonon (16 atoms, 108 k-points, 4-point q-mesh): 4.4 min on 60 vCPUs (Intel Xeon).", "Together these used 4.5 vCPU-hours."]}}